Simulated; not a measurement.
{"formula": "PbSe", "space_group": "Fm-3m", "property": "the optical frequencies, with the atoms that move in each", "method": {"name": "lattice dynamics at Γ, starting from the crystal as relaxed in PBE", "program": "our DFT code", "run_in": "PBE", "as_run": ["Our DFT code calculated the vibrations at Γ by perturbation theory in PBE, for the relaxed crystal."], "in_general": "The harmonic frequencies at the zone centre of the primitive cell are calculated in the ground state's own method and magnetic order, for a metal or an insulator. They leave out the longitudinal shift, anharmonicity and the rest of the zone, so they can't show that a crystal is stable. Against 15 or more crystals' measurements, r²SCAN's and HSE06's highest frequency was typically 2 or 3% off, more if soft. Our DFT code gives the force constants, or VASP the forces on displaced atoms, from which our own scripts take them. The scripts impose the crystal's symmetry and the acoustic sum rule, and find the modes."}, "notes": ["Our DFT code calculated the vibrations at Γ by perturbation theory in PBE, for the relaxed crystal."], "structure": {"cell": {"a": 6.217}, "sites": [["Pb", "4a", 0, 0, 0], ["Se", "4b", 0.5, 0.5, 0.5]], "relaxed_in": "PBE", "starting_structure": "a measured one from the Crystallography Open Database"}, "values": {"lowest_optical_vibration_at_Γ_in_cm⁻¹": 31, "highest_vibration_at_Γ_without_the_longitudinal_shift_in_cm⁻¹": 31}, "notes_on_the_results": {"notes": ["Optical vibrations at Γ in cm⁻¹: 31 (×3). Its kinetic energy is 72% Se and 28% Pb. In a polar crystal these are the transverse frequencies.", "Each element's frequency in cm⁻¹, if one of its atoms moved in every primitive cell, all in step, with the other atoms held, as a root mean square over sites and directions: Pb 16 and Se 26. The root mean square of all the frequencies at Γ, with the three acoustic ones as zero, is 22 cm⁻¹."]}, "run_times": {"this_calculation": ["Our DFT code, PBE DFPT Γ-point phonons with their ground state, 2 runs (2 atoms): 7 s (9×9×9 k-mesh) and 18 s (14×14×14 k-mesh) on 4 vCPUs (Intel Xeon)."]}}